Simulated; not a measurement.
{"formula": "Ti2NiAs2", "space_group": "P6_3/mmc", "property": "orbital make-up of the electronic states", "method": {"name": "r²SCAN, with Löwdin's projections of the states", "program": "our DFT code", "known_error": "In our tests on 61 crystals, our DFT code and VASP agreed within 0.05 eV on a centre and 1 point on a share nine times in ten, but another choice of orbitals often changes a share by 10 to 60% of itself, and typically moves a centre by 0.1 eV, or by 0.3 for an early metal's d and 0.7 for a metal's p."}, "notes": ["Our DFT code projects the states on free atoms' orbitals, made orthogonal by Löwdin's method, and our own script averages over energy, so counts and shares are approximate.", "A shell's centre is the mean energy of the middle 80% of its filled states, over all its element's atoms, and its marks are the means around their 10% and 90% points. Its count includes its share of the bonds, so a formally empty shell has one too.", "Energies are from the Fermi level, and states are counted down to −12 eV, or −17 for Ti 3d, As 4s and As 4p. A shell may have gaps between its marks, so its centre is a mean and needn't be a level. Weight in a distant band can pull a mark far out, and the centre too.", "Densities of states are of both spins, and are converged to about 5%, except beside narrow peaks and in dips. Those at the Fermi level are averaged over about 0.1 eV, so beside a steep edge they take in its tail.", "The rest of the states lies in shells that aren't named, such as most elements' outer s, or in no orbital, as between the atoms. Most metals' empty p shells aren't projected on, so their neighbours' counts and shares take in part of that weight."], "structure": {"cell": {"a": 3.838, "c": 12.012}, "sites": [["Ti", "4f", "1/3", "2/3", 0.6103], ["Ni", "2b", 0, 0, 0.25], ["As", "2a", 0, 0, 0], ["As", "2c", "1/3", "2/3", 0.25]], "relaxed_in": "r²SCAN", "starting_structure": "a calculated one from the Alexandria database"}, "values": {"filled_shells": {"Ti 3d": {"electrons_per_atom": 3.0, "centre_eV": -2.47, "lower_mark_eV": -6.4, "upper_mark_eV": -0.5}, "Ni 3d": {"electrons_per_atom": 8.9, "centre_eV": -2.62, "lower_mark_eV": -4.8, "upper_mark_eV": -1.1}, "As 4s": {"electrons_per_atom": 1.6, "centre_eV": -12.39, "lower_mark_eV": -13.4, "upper_mark_eV": -10.2}, "As 4p": {"electrons_per_atom": 3.9, "centre_eV": -4.57, "lower_mark_eV": -6.6, "upper_mark_eV": -2.2}}, "states_at_the_fermi_level_per_eV_per_atom": 0.27, "mean_states_per_eV_per_atom_in_ranges_from_the_fermi_level": {"−1.5 to 0 eV": 0.61, "−0.3 to 0 eV": 0.23, "0 to 0.3 eV": 0.57, "0 to 1.5 eV": 1.21}, "shares_at_the_fermi_level_percent": {"Ti 3d": 82, "Ni 3d": 11, "As 4p": 3, "the rest": 4}, "states_at_the_fermi_level_per_eV_per_atom_of_its_element": {"Ti 3d": 0.55, "Ni 3d": 0.15, "As 4s": 0.003, "As 4p": 0.02}}, "ground_state": {"method": "r²SCAN", "program": "our DFT code", "energy_above_hull_meV_per_atom": 67, "magnetic_order": "none"}, "notes_on_the_results": {"notes": ["Within 1.5 eV of the Fermi level the density of states, per eV and atom and averaged over about 0.1 eV, is highest (2.01) at +1.25 eV. Within 1.5 eV of the Fermi level it is lowest (0.22) at −0.10 eV."]}, "run_times": {"this_property": ["Our DFT code, r²SCAN single point with density of states (10 atoms, 363 k-points, 2,400-point k-mesh for the density of states): 14 s on 16 vCPUs (AMD EPYC)."]}}